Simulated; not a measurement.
{"formula": "Mn3Pd5", "space_group": "Cmmm", "property": "magnetic moments under pressure", "method": {"name": "r²SCAN, from cells of slightly less and more volume with the shape and atoms relaxed, at 0 K", "program": "dft", "known_error": "In our tests of r²SCAN on three strongly magnetic metals, the net moment's fall with pressure was within 12% of the measured one in two of them, but three times too small in YFe₂, and in 29 crystals whose d ln m/d ln V was 1 or more, another meta-GGA found no magnetic order in half, and typically differed by a factor of two in the rest."}, "notes": ["r²SCAN can give V, Cr or Mn moments that are too large, or that the real metal lacks, and may then make it far too soft. In one test, on ten metals in which a third or more of the atoms were of those elements and had at least 1 μB, three bulk moduli were 24 to 43% below the measured ones, and the rest within 18%.", "The remaining notes are on the crystal's structure and ground state.", "r²SCAN can give a metal moments that are too large, or that the real one lacks, and can choose the wrong order.", "r²SCAN's large moments on Mn made several metals' volumes over 5% too large in our tests."], "values": {"log_moment_slope_with_log_volume": 0.35, "hydrostatic_bulk_modulus_GPa": 149}, "structure": {"cell": {"a": 7.435, "b": 7.968, "c": 4.006}, "sites": [["Mn", "2a", 0, 0, 0], ["Mn", "4j", 0, 0.2668, 0.5], ["Pd", "2b", 0.5, 0, 0], ["Pd", "4e", 0.25, 0.25, 0], ["Pd", "4h", 0.2322, 0, 0.5]], "relaxed_in": "r²SCAN", "starting_structure": "a calculated one from the Materials Project"}, "ground_state": {"method": "r²SCAN", "program": "dft", "energy_above_hull_meV_per_atom": 2, "magnetic_order": "ferrimagnetic"}, "notes_on_the_results": {"notes": ["With 2% less and more volume (steps of 0.02 in ln V), and the shape and atoms relaxed, in the same magnetic order, the pressure changes by +3.14 and −2.83 GPa, which is a bulk modulus of 149 GPa. Each 1% of volume changes a by 0.23%, b by 0.37% and c by 0.39%.", "The integral of the spin density's size, which is 1.70 μB per atom, changes by −0.70% when squeezed and by +0.68% when stretched, so d ln m/d ln V is 0.35. The net moment changes by −0.028 and +0.027 μB per formula unit."]}, "run_times": {"this_property": ["r²SCAN relaxation in a fixed cell, 6 runs (8 atoms, 800 k-points, spin-polarised): from 28 s (1 step) to 1.8 min (3 steps) on 16 vCPUs, summing to 7.7 min."]}}